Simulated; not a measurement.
{"formula": "CaSc2S4", "space_group": "Pnma", "property": "band gap", "method": {"name": "HSE06, without phonons or spin–orbit coupling, but for the values that name the coupling", "program": "dft", "known_error": "In our tests on 150 semiconductors to which it gave 1 to 4 eV, HSE06 missed the measured gap by 0.3 eV on average, and was up to about 1 eV too narrow in ionic ones."}, "values": {"band_gap_eV": 2.26, "gap_type": "direct", "valence_top_at": "Γ", "conduction_bottom_at": "Γ", "least_direct_gap_eV": 2.26, "band_gap_with_spin_orbit_eV": 2.25}, "structure": {"cell": {"a": 11.541, "b": 3.735, "c": 13.491}, "sites": [["Ca", "4c", 0.2399, 0.25, 0.1668], ["Sc", "4c", 0.0574, 0.25, 0.3879], ["Sc", "4c", 0.0857, 0.25, 0.9033], ["S", "4c", 0.0916, 0.25, 0.5748], ["S", "4c", 0.298, 0.25, 0.831], ["S", "4c", 0.3747, 0.25, 0.533], ["S", "4c", 0.4668, 0.25, 0.285]], "relaxed_in": "r²SCAN", "starting_structure": "a measured one from the Crystallography Open Database"}, "ground_state": {"method": "r²SCAN", "program": "dft", "energy_above_hull_meV_per_atom": 0, "band_gap_eV": 1.65, "magnetic_order": "none"}, "notes_on_the_results": {"notes": ["The gap with spin–orbit coupling is HSE06's, less the 0.01 eV that the coupling takes from the gap in r²SCAN on this structure."]}, "run_times": {"this_property": ["HSE06 single point with band energies (28 atoms, 24 k-points, bands at 2 k-points): 28 s on 32 vCPUs (AMD EPYC).", "r²SCAN+SOC single point with band energies (28 atoms, 20 k-points, with a search for the band edges over many further k-points): 41 s on 16 vCPUs (AMD EPYC).", "Together these used 26 vCPU-minutes.", "Of these, the runs added for a study of the band edges with spin–orbit coupling (methods run: r²SCAN+SOC) used 11 vCPU-minutes.", "A calculation may also rest on runs that weren't added for it."]}}